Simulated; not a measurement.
{"formula": "Ba2Ti4O9F2", "space_group": "C2/m", "property": "large polarons", "method": {"name": "r²SCAN, by Fröhlich's model and Feynman's solution of it, from the band masses, the Born charges and the vibrations at Γ", "program": "dft", "known_error": "In our tests on six simple semiconductors and halides, the electrons' coupling lay within 20% of the value that follows from measurements in five (listed by Devreese, arXiv:cond-mat/0004497) and was half of it in CuCl (whose measured phonon we took from memory), and holes, edges of d or f bands and compounds of Pb, Bi or Po weren't tested."}, "notes": ["Masses are in electron masses, at the polar phonons' energy from each band edge, and α is the Fröhlich coupling. The model leaves out short-range forces, which can trap a carrier whatever its α.", "Here k is in the reciprocal vectors of the cell that is given.", "The remaining notes are on the crystal's structure and ground state.", "The gap in r²SCAN is typically 20 to 30% too narrow, by our tests."], "structure": {"cell": {"a": 14.779, "b": 3.906, "c": 10.372, "beta": 133.64}, "sites": [["Ba", "4i", 0.4267, 0, 0.1461], ["Ti", "4i", 0.1182, 0, 0.5467], ["Ti", "4i", 0.1665, 0, 0.2333], ["O", "2a", 0, 0, 0], ["O", "4i", 0.0618, 0, 0.6602], ["O", "4i", 0.1194, 0, 0.35], ["O", "4i", 0.3045, 0, 0.7565], ["O", "4i", 0.3536, 0, 0.4359], ["F", "4i", 0.2154, 0, 0.0759]], "relaxed_in": "r²SCAN", "starting_structure": "a guess, made by putting other elements into another crystal's structure, and relaxing or resizing it with learned potentials"}, "values": {"electron_frohlich_coupling": null, "electron_polaron_binding_meV": null, "electron_polaron_mass_m_e": null, "hole_frohlich_coupling": null, "hole_polaron_binding_meV": null, "hole_polaron_mass_m_e": null, "mean_longitudinal_polar_phonon_meV": 79}, "ground_state": {"method": "r²SCAN", "program": "dft", "energy_above_hull_meV_per_atom": 2, "magnetic_order": "none"}, "notes_on_the_results": {"notes": ["ε∞ is 4.74 and ε₀ is 40.1, and 1/ε∞ − 1/ε₀, as a mean over directions, is 0.185. The longitudinal polar modes that screen most lie between 44 and 95 meV.", "Electrons, at the zone-boundary point k = (1, 0, −0.5): the conductivity mass is 2.8, and α uses ⟨√m⟩² = 4.5. Summed over the polar modes, α is 5.25, and with a mean phonon of 78 meV the length √(ħ/2mω) is 3.3 Å. The polaron is bound by 442 meV, and its mass is 75. With the band's anisotropy, the coupling is taken to add to the polaron's mass as α = 7.80 would in a round band. By direction and band, the masses run from about 1.2 to 24 or more, so one mass stands for them only roughly. The polaron's mass is unsure, since at so strong a coupling it rises steeply with any error in α, and the carrier may trap itself. None of these numbers for the electrons counts as a value, since in r²SCAN another valley at a point near k = (0.28, 0, 0.12), or a flat stretch of the band, lies within 0.05 eV of their edge, and the model leaves that out.", "Holes, at the zone-boundary point k = (0.5, 0.5, 0): the conductivity mass is 0.85, and α uses ⟨√m⟩² = 8.2, over 2 bands. Summed over the polar modes, α is 7.08, and with a mean phonon of 78 meV the length √(ħ/2mω) is 2.4 Å. The polaron is bound by 642 meV, and its mass is 2.2. With the band's anisotropy, the coupling is taken to add to the polaron's mass as α = 4.04 would in a round band. The bands' mixing, which is left out, would make the polaron heavier. By direction and band, the masses run from about 1.5 to 47 or more, so one mass stands for them only roughly. The polaron's binding and mass are unsure, since so strongly coupled a carrier may well trap itself and hop, which a large polaron's model doesn't describe. None of these numbers for the holes counts as a value, since in some directions their band turns back short of the energy at which its mass is fitted, which can make the conductivity mass several times too light, and since in r²SCAN another valley at the zone-boundary point k = (0.5, 0.5, −0.5), or a flat stretch of the band, lies within 0.05 eV of their edge, and the model leaves that out."]}, "run_times": {"this_property": ["r²SCAN DFPT Γ-point phonons, permittivity and Born charges with their ground state (17 atoms, 48 k-points, further k-points of its own for the field's response): 38 s on 16 vCPUs (Intel Xeon).", "r²SCAN single point with band energies, 2 runs (17 atoms, 48 k-points): 10 s (bands at 189 k-points) and 22 s (bands at 105 k-points) on 16 vCPUs.", "r²SCAN single point with band energies, 5 runs (17 atoms, 48 k-points): from 8 s (bands at 10 k-points) to 19 s (bands at 22 k-points) on 4 vCPUs, summing to 63 s.", "Together these used 23 vCPU-minutes."]}}